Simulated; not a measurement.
{"formula": "Y4Mg7Si6", "space_group": "C2/m", "property": "optical response and colour of a metal", "method": {"name": "r²SCAN", "program": "dft", "known_error": "In our tests on 21 metals, its reflectance near 633 nm missed the measured one by 4 percentage points in the median, but by 19 to 28 in copper, TiN and AuAl₂, and in an earlier test by 38 in VN."}, "notes": ["The spectrum is that of independent particles, without local fields or spin–orbit coupling. The free electrons' damping isn't calculated, but taken as 0.1 eV. The transitions between bands are smeared by 0.1 eV, and their lifetimes, which would smooth peaks and dips, are left out.", "A reflectance is a flat surface's at normal incidence, and the colour is that of its mirror reflection in daylight. They and ε are means over polarisations. The film is free-standing and has that mean ε, and the sunlight is AM1.5G. The sphere is far smaller than the wavelength, and a value for a range is a mean over photon energy.", "The lowest plasmon is taken as the first energy at which ε₁ rises through zero with an ε₂ under 2, or under 5 if that zero is sharp. The strongest peak of energy loss can lie far higher. Over 8 eV ε₁ often grazes zero, so the plasmon can be many eV wide, and another zero could have counted. Its energy hasn't been tested against measurement."], "values": {"unscreened_plasma_energy_of_free_electrons_eV": 2.35, "least_unscreened_plasma_energy_over_polarisations_eV": 1.73, "polarisation_of_plasmon_and_onset": "in the direction in which the crystal conducts best", "lowest_plasmon_eV": 14.1, "interband_onset_eV": null, "reflectance_percent": {"450 nm": 49, "550 nm": 48, "633 nm": 49, "650 nm": 50}, "permittivity_at_633_nm": {"ε1": 6.7, "ε2": 20}, "interband_ε2": {"0.5 eV": 21, "0.75 eV": 22, "1 eV": 19, "1.25 eV": 17, "1.5 eV": 18, "2 eV": 19, "3 eV": 17, "5 eV": 7.6}, "colour_CIELAB": {"L*": 75, "a*": 0, "b*": 0, "C*": 0}, "sunlight_absorbed_by_an_opaque_piece_percent": 51, "daylight_through_a_10_nm_film_percent": 23, "width_of_hyperbolic_range_eV": 0.0, "absorption_of_a_small_sphere_in_water_um2_per_um3": {"400 to 700 nm": 12, "700 to 1350 nm": 4.5}, "mean_interband_ε2_from_800_to_2500_nm": 19}, "structure": {"cell": {"a": 16.231, "b": 4.318, "c": 12.197, "beta": 122.12}, "sites": [["Y", "4i", 0.1307, 0, 0.339], ["Y", "4i", 0.2329, 0, 0.1145], ["Mg", "2a", 0, 0, 0], ["Mg", "4i", 0.1907, 0, 0.6521], ["Mg", "4i", 0.4361, 0, 0.1016], ["Mg", "4i", 0.4585, 0, 0.3597], ["Si", "4i", 0.1133, 0, 0.8167], ["Si", "4i", 0.3512, 0, 0.4808], ["Si", "4i", 0.3785, 0, 0.846]], "relaxed_in": "r²SCAN", "starting_structure": "a guess, made by putting other elements into a known structure and scaling its cell"}, "ground_state": {"method": "r²SCAN", "program": "dft", "energy_above_hull_meV_per_atom": 52, "magnetic_order": "none"}, "notes_on_the_results": {"notes": ["The free electrons' plasma energy is 2.35 eV (3.0 along b, 2.1 at 14° from c and 1.7 at 46° from a). The plasmon is given for light polarised in the direction in which the crystal conducts best. That polarisation's ε₁ first rises through zero at 0.68 eV, but with an ε₂ of 22 that is too damped to count as a plasmon. The lowest zero that is sharp, or has little loss, is the plasmon at 14.10 eV.", "Up to 8 eV, the mean ε₂ of the transitions between bands has a local peak of 22 at 1.8 eV. For light polarised in the direction in which the crystal conducts best, the ε₂ of the transitions between bands is already over 1 at 0.3 eV, the lowest energy that is looked at, so no onset is given. A clear window, in which it stays under 1 just above the plasmon, is looked for only where the plasmon lies under 5 eV.", "At 633 nm, depending on the polarisation, the reflectance runs from 47 to 51%, a contrast of 4 points.", "The absorption of a small sphere of it in water has no strong, clear peak between 0.5 and 5 eV, but rises to 69 μm² per μm³ by 5 eV. The sphere's plasmon needs ε₁ near −3.5 and a small ε₂.", "From 2.80 eV to 3.54 eV, ε₁ is negative for one polarisation and positive for another, and that is the widest of several such stretches. But to count as hyperbolic it has to be larger in size than ε₂ in both, and no such range is 0.05 eV wide. Within that stretch it comes nearest at 3.25 eV, where ε is −2.9 + 17i at 20° from c and 2.6 + 15i along b."]}, "run_times": {"this_property": ["r²SCAN single point with independent-particle optics (17 atoms, 180 k-points, 193 bands, k·p interpolation between the k-points): 64 s on 16 vCPUs (AMD EPYC)."]}}